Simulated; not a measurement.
{"formula": "Ni3RhPd", "space_group": "P-1", "property": "Bader charges", "method": {"name": "r²SCAN, with Bader's analysis of the density", "program": "our DFT code", "known_error": "In our tests on over 100 crystals, our DFT code's and VASP's mean charges of an element differed by 0.01 e in the median, and by about 0.3 e at most, in perchlorates, where our DFT code's match a calculation with all the electrons."}, "notes": ["A Bader charge is not an oxidation state: in a salt it's usually smaller, and in an alloy it also counts how the atoms share the space.", "Our own script averages the atoms' charges, and gives any maximum of the density on a bond between two like atoms of a non-metal or metalloid to those atoms.", "Electrons between the atoms, as in an electride, count as an atom's unless the density has a maximum there.", "The remaining notes are on the crystal's structure and ground state.", "r²SCAN can give a metal moments that are too large, or that the real one lacks, and can choose the wrong order."], "caution": "The crystal's structure or ground state is in some doubt; see the notes after the results.", "values": {"mean_charges_e": {"Ni": 0.16, "Rh": -0.19, "Pd": -0.3}, "mean_basin_volumes_Å3": {"Ni": 10.8, "Rh": 14.4, "Pd": 14.7}}, "structure": {"cell": {"a": 4.471, "b": 4.471, "c": 6.821, "alpha": 72.06, "beta": 71.49, "gamma": 80.85}, "sites": [["Ni", "2i", 0.0464, 0.254, 0.1487], ["Ni", "2i", 0.1401, 0.7578, 0.448], ["Ni", "2i", 0.2408, 0.2501, 0.7543], ["Rh", "2i", 0.338, 0.7584, 0.0534], ["Pd", "2i", 0.4479, 0.2587, 0.3551]], "relaxed_in": "r²SCAN", "starting_structure": "a calculated one from the Alexandria database"}, "ground_state": {"method": "r²SCAN", "program": "our DFT code", "energy_above_hull_meV_per_atom": 43, "magnetic_order": "ferromagnetic"}, "notes_on_the_results": {"notes": ["The remaining notes are on the crystal's structure and ground state.", "The ground state leaves out spin–orbit coupling, which is strong on Rh, and can change or remove the moments, and with them the order and any gap."]}, "run_times": {"this_property": ["Our DFT code, r²SCAN single point with Bader charges (10 atoms, 847 k-points, spin-polarised): 3.3 min on 16 vCPUs (AMD EPYC)."]}}